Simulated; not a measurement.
{"formula": "PbIn2NpCl8", "space_group": "P2/m", "property": "effective masses", "method": {"name": "r²SCAN+rVV10 without spin–orbit coupling or phonons, as the bare bands' conductivity masses, averaged over each edge's carriers at 300 K", "program": "The DFT code and BoltzTraP2 26.3.1", "known_error": "We have no test on magnets or on bands as narrow as its electrons', whose masses depend strongly on the functional, and whose real carriers often hop as small polarons."}, "notes": ["A carrier's mass is the harmonic mean over directions.", "The distance to the next band is the least at one k-point, among the states within 0.1 eV of the edge.", "A density-of-states mass is that of one band with both spins which would hold as many carriers.", "The moments are held in their order, which a real crystal may have lost at 300 K. Another order, even of nearly the same energy, can halve or double a heavy mass.", "Values are capped at 50 mₑ. A heavier mass is only rough, and the interpolation's noise can make it far too light.", "In reality an actinide's 5f bands are much changed by spin–orbit coupling and by correlation, which are left out, so the figures for any edge that is made of them are only a rough guide.", "Coordinates of k are in the reciprocal axes of the conventional cell.", "The remaining notes are on the crystal's structure and ground state.", "A partly filled 5f shell has several states in r²SCAN, and a calculation can end in one that is up to 0.1 eV per atom above the lowest, with another gap and another ranking of the magnetic orders.", "The ground state's moments on neptunium are the spins alone, without the orbital moments that spin–orbit coupling brings. The real moments on neptunium, and their order, may be quite different, or they may vanish.", "r²SCAN puts the filled 5f levels of neptunium too high and the empty ones too low, so the real gap may be much wider than r²SCAN's, as it was by 1.5 to 2 eV in our tests of three dioxides.", "r²SCAN+rVV10 can choose the wrong magnetic order, or give one to a crystal that really has none."], "caution": "Some of these results are doubtful; see the notes after them.", "values": {"electron_mass_mₑ": 11, "electron_masses_by_direction_mₑ": {"at 18° from [101]": 5.1, "at 4° from [10−1]": 14, "along b": "over 50"}, "electron_mass_within_layers_mₑ": 10, "electron_density_of_states_mass_mₑ": 5.6, "effective_density_of_conduction_states_at_300_K_per_cm3": 3.4e+20, "conduction_bottom_at": "zone-boundary point k = (0.5, 0, −0.5)", "distance_to_the_next_conduction_band_of_its_spin_eV": 0.0, "distance_to_the_conduction_bottom_of_the_other_spin_eV": 0.64, "hole_mass_mₑ": 2.3, "hole_masses_by_direction_mₑ": {"at 7° from [101]": 0.97, "along b": 6.0, "at 22° from [10−1]": 7.7}, "hole_mass_within_layers_mₑ": 1.7, "hole_density_of_states_mass_mₑ": 2.7, "effective_density_of_valence_states_at_300_K_per_cm3": 1.1e+20, "valence_top_at": "zone-boundary point k = (0.5, 0.5, −0.5)", "distance_to_the_next_valence_band_of_its_spin_eV": 0.06, "distance_to_the_valence_top_of_the_other_spin_eV": 0.06}, "structure": {"cell": {"a": 7.516, "b": 8.726, "c": 5.836, "beta": 102.18}, "sites": [["Pb", "1a", 0, 0, 0], ["In", "2l", 0.5, 0.2441, 0.5], ["Np", "1b", 0, 0.5, 0], ["Cl", "2m", 0.2305, 0, 0.455], ["Cl", "2n", 0.1948, 0.5, 0.4167], ["Cl", "4o", 0.2196, 0.2736, 0.9293]], "relaxed_in": "r²SCAN+rVV10", "starting_structure": "a calculated one from the Alexandria database"}, "ground_state": {"method": "r²SCAN+rVV10", "program": "dft", "energy_above_hull_meV_per_atom": 145, "magnetic_order": "ferromagnetic", "kind_of_order_is_decided_in_this_method": false}, "notes_on_the_results": {"notes": ["Electrons, whose edge lies at the zone-boundary point k = (0.5, 0, −0.5): 5.11 mₑ at 18° from [101], 14.1 at 4° from [10−1] and 160 along b, with a harmonic mean of 11.0. Within the layers the mass runs from 5.45 mₑ along [101] to 160 along b, with a harmonic mean of 10.5, or 9.83 with the heavier counted as 50. Their density-of-states mass, that of one band with both spins which would hold as many carriers as all their valleys do, is 5.65 mₑ. At the edge's own wavevector, the next band of its spin lies 0.09 eV higher. Among the states within 0.1 eV of the edge, that vertical distance falls to zero. The other spin's edge lies about 0.64 eV higher.", "The gap of these bands, 0.83 eV, is well under HSE06's, 1.69, so their edges may be other states than the real ones, or have other shapes.", "The remaining notes are on the crystal's structure and ground state.", "The crystal's relaxation moved far from the starting structure.", "The magnetic order is undecided, since the lowest states are too close to rank with confidence.", "The magnetic order is in doubt, since the runs that ranked the orders may have filled the orbitals differently."]}, "run_times": {"this_property": ["r²SCAN+rVV10 single point with band energies, 5 runs (12 atoms, 120 k-points, spin-polarised): from 93 s (bands at 52 k-points) to 4.0 min (bands at 320 k-points) on 16 vCPUs (Intel Xeon), summing to 12 min.", "BoltzTraP2, band interpolation and Boltzmann transport (12 atoms, 8 bands, 559 irreducible k-points): 5 s on 4 vCPUs (AMD EPYC).", "Together these used 3.2 vCPU-hours."]}}